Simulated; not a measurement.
{"formula": "Sr2ZnTeS5", "space_group": "Cmc2_1", "property": "electric field gradients and quadrupole couplings", "method": {"name": "r²SCAN", "program": "dft", "known_error": "In our tests on 74 crystals, 83 quadrupole couplings of various elements lay typically 10% from the measured ones, and within 25% four times in five, though small ones can be far off."}, "notes": ["The gradients are for atoms at rest. Vzz is the tensor's principal value of largest size. A coupling is the size of eQVzz/h, for the isotope's tabulated quadrupole moment Q (Stone, IAEA, INDC(NDS)-0833, 2021). A site's number counts its element's sites in the structure's order.", "Spin–orbit coupling is left out, which can move the gradients at and beside Te. In our tests it moved some heavy elements' by next to nothing, and Bi's in Bi₂Se₃ by over half."], "caution": "The crystal's structure or ground state is in some doubt; see the notes after the results.", "values": {"sites": {"Sr1": {"Vzz_1e21_V_per_m2": -6.07, "asymmetry": 0.76, "isotope": "87Sr", "quadrupole_coupling_size_MHz": 44.8, "highest_NQR_line_MHz": 7.1}, "Sr2": {"Vzz_1e21_V_per_m2": 3.53, "asymmetry": 0.31, "isotope": "87Sr", "quadrupole_coupling_size_MHz": 26.0, "highest_NQR_line_MHz": 4.31}, "Zn": {"Vzz_1e21_V_per_m2": 8.33, "asymmetry": 0.25, "Vzz_axis": "at 83° to its shortest bond (to S)", "isotope": "67Zn", "quadrupole_coupling_size_MHz": 24.6, "highest_NQR_line_MHz": 7.28}, "Te": {"Vzz_1e21_V_per_m2": -8.56, "asymmetry": 0.64}, "S1": {"Vzz_1e21_V_per_m2": -4.59, "asymmetry": 0.61, "isotope": "33S", "quadrupole_coupling_size_MHz": 7.7, "highest_NQR_line_MHz": 4.08}, "S2": {"Vzz_1e21_V_per_m2": -11.4, "asymmetry": 0.22, "isotope": "33S", "quadrupole_coupling_size_MHz": 19.1, "highest_NQR_line_MHz": 9.61}, "S3": {"Vzz_1e21_V_per_m2": -9.18, "asymmetry": 0.46, "isotope": "33S", "quadrupole_coupling_size_MHz": 15.4, "highest_NQR_line_MHz": 7.97}, "S4": {"Vzz_1e21_V_per_m2": 15.6, "asymmetry": 0.18, "isotope": "33S", "quadrupole_coupling_size_MHz": 26.1, "highest_NQR_line_MHz": 13.1}, "S5": {"Vzz_1e21_V_per_m2": 5.39, "asymmetry": 0.39, "isotope": "33S", "quadrupole_coupling_size_MHz": 9.05, "highest_NQR_line_MHz": 4.64}}}, "structure": {"cell": {"a": 3.979, "b": 17.471, "c": 12.392}, "sites": [["Sr", "4a", 0, 0.097, 0], ["Sr", "4a", 0, 0.1228, 0.3706], ["Zn", "4a", 0, 0.4418, 0.227], ["Te", "4a", 0, 0.2192, 0.6524], ["S", "4a", 0, 0.056, 0.6275], ["S", "4a", 0, 0.2717, 1.0027], ["S", "4a", 0, 0.3004, 0.2953], ["S", "4a", 0, 0.3601, 0.6782], ["S", "4a", 0, 0.499, 0.3913]], "relaxed_in": "r²SCAN", "starting_structure": "a calculated one from the Alexandria database"}, "ground_state": {"method": "r²SCAN", "program": "dft", "energy_above_hull_meV_per_atom": 52, "magnetic_order": "none"}, "notes_on_the_results": {"notes": ["The remaining notes are on the crystal's structure and ground state.", "Without spin–orbit coupling, a narrow gap in r²SCAN of a compound of Sb, Te, Hg or Tl can be too wide as well as too narrow."]}, "run_times": {"this_property": ["r²SCAN single point with electric field gradients (18 atoms, 120 k-points): 39 s on 4 vCPUs (AMD EPYC)."]}}